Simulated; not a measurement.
{"material": "amorphous SiO₂/largely crystalline HfO₂ with an oxide layer of 75% Lu and 25% Dy", "family": "dipole layers between amorphous silica and largely crystalline hafnia", "design": {"dopant": "Dy", "codopant": "Lu", "share": 75}, "added_cations_1e14_per_cm2": {"Dy": 1.81, "Lu": 5.44}, "method": "Learned potentials made this structure. NEP89 quenched the two films, and PET-MAD relaxed them, and then, with every mass set to 25 u, melted the middle of the stack at 5000 K, held it at 3200 K for 4.5 ps, cooled it to 1400 K in 9 ps and then to 100 K, and relaxed it. r²SCAN in our DFT code at 500 eV (PAW, Γ point, dipole correction) then relaxed it for up to 12 steps, towards 0.12 eV/Å. Atoms tagged 0 stayed where the potentials put them, and those tagged 2 moved as one body. The undoped stacks' and crystalline oxides' values were calculated beforehand in our DFT code, with the same PAW files. A threshold shift is the vacuum step of a blank, which is the same stack with a layer of HfO₂, less this stack's. The learned potential is poor for open 4f shells, so it melted Y in place of Dy, and only the DFT relaxation tells the two apart. There Dy is trivalent, with its 4f electrons held in the core, so their levels are left out of the gap.", "check_against_measurements": "This method missed its check: for six elements, differences between mean shifts were 0.32 V off, where 0.25 was allowed and predicting no change gives 0.44. That supports a large change's direction, and not its size. The other quantities are unchecked. Measured with Dy alone, in other stacks: about −0.25 V from a 1 nm cap, of which an unknown share reached the interface (Van Elshocht et al., Journal of Vacuum Science and Technology B 27, 209, 2009). No measured shift was compared for Lu.", "limits": "There is no silicon channel, gate metal or fixed charge, and the layer was put at the interface by hand. The potentials have no explicit long-range electrostatics. PET-MAD's energies favour large dipoles more than r²SCAN's do, so it probably exaggerates differences between layers. The slab's free faces can set its gap. The melt's height is fixed by an assumed volume for each oxide, which the added thickness mostly repeats.", "note": "This is one small glass. Its step scatters from glass to glass by 0.6 to 1.2 V, depending on the layer, so only the mean of many is a prediction. A state's shares are as our DFT code divides it among the atoms, and another division would give other shares.", "caution": "Some of these results are doubtful; see the notes after them.", "zero_of_the_shifts": "The blank only adds HfO₂ to HfO₂, which should shift nothing, yet its vacuum step lies 0.26 ± 0.05 V from that of the stack with no layer, for an unknown cause. So the zero of these shifts is unsure by about that much, and those from the blank were mostly more negative than the measured ones.", "threshold_shift_of_all_cells_V": {"mean": -0.384, "standard_error": 0.072, "cells": 127, "mean_from_the_stack_with_no_layer": -0.117}, "r2SCAN": {"vacuum_step_hafnia_less_silica_eV": -0.473, "slab_gap_eV": 3.485, "highest_filled_state_shares": {"O": 0.94, "Si": 0.0, "Hf": 0.04, "Lu": 0.01, "Dy": 0.0}, "lowest_empty_state_shares": {"O": 0.59, "Si": 0.38, "Hf": 0.01, "Lu": 0.01, "Dy": 0.0}, "threshold_shift_V": -0.618, "largest_force_left_eV_per_angstrom": 0.101, "dopants": {"Dy": {"effective_coordination_number": 4.7, "oxygen_bond_angstrom": 2.229, "share_of_its_oxygens_on_Si": 0.2, "share_of_its_oxygens_on_Hf": 0.7}, "Lu": {"effective_coordination_number": 5.5, "oxygen_bond_angstrom": 2.216, "share_of_its_oxygens_on_Si": 0.24, "share_of_its_oxygens_on_Hf": 0.68}}, "Si_O_Si_bridges": 43, "oxygens_on_one_Si": 9, "O_O_bonds": 0}, "structure_from_the_learned_potentials": {"cell_angstrom": [10.5, 10.5, 29.0], "elements": "O O O Si O O Si Si O O O O O O Si O O Si Si O O O Si O O Si Si Si Si O O O Si Si O O O O O O O O O Si O Si O O O O O O Si Si Si O Si O Si O Si O O Si O Si Si O O O O O O O Hf Hf O O O Hf O O O Hf O Hf Hf O O O O Hf O Hf O O Hf O Hf O Hf O O Hf O Hf O O O O O O Hf O O O O Hf Hf Hf O O O O O Hf O Hf O O O Hf Hf Hf O O Hf O Hf O O O O O O Lu Lu Dy Lu Lu O O O O O O Lu Dy O O Lu O O O", "tags": "01010100010011000111100111110000001010000111001100110011100000001111001121211112211112222111111121111222212212222111221122211112121121122122112111111111111111111111", "positions_angstrom": [[1.491, 1.993, 8.724], [3.023, 3.232, 10.607], [9.067, 2.102, 5.218], [4.625, 10.154, 12.918], [9.126, 8.83, 7.376], [2.811, 6.893, 13.438], [10.117, 4.784, 8.1], [3.852, 3.66, 6.387], [1.049, 8.034, 7.443], [5.054, 8.462, 10.111], [8.272, 7.332, 5.376], [5.706, 0.946, 7.945], [7.43, 2.085, 9.788], [0.388, 10.214, 8.494], [5.2, 6.271, 7.002], [8.322, 10.027, 5.181], [3.523, 3.583, 7.947], [0.729, 0.76, 9.624], [1.288, 6.721, 12.914], [1.206, 5.444, 11.862], [7.321, 7.602, 10.787], [2.605, 4.09, 5.475], [10.39, 8.672, 8.378], [1.65, 10.478, 10.709], [9.328, 6.333, 11.563], [8.33, 1.055, 10.745], [5.942, 8.103, 11.419], [10.211, 5.034, 11.284], [1.323, 4.971, 5.849], [8.034, 4.657, 5.572], [4.728, 7.453, 5.996], [4.507, 6.543, 8.449], [7.152, 0.854, 8.696], [3.943, 8.838, 6.292], [2.571, 7.985, 10.046], [4.949, 4.838, 6.297], [10.304, 4.725, 9.675], [9.481, 3.463, 7.396], [6.614, 1.457, 5.499], [8.233, 0.871, 7.477], [0.058, 4.29, 5.11], [7.701, 10.276, 9.84], [4.606, 9.781, 14.486], [3.915, 7.926, 9.122], [1.112, 4.947, 7.478], [1.286, 8.006, 5.83], [9.934, 1.308, 10.419], [4.572, 1.274, 12.904], [4.82, 10.1, 5.865], [6.773, 6.34, 7.263], [9.573, 3.765, 11.987], [9.882, 8.114, 9.798], [9.26, 3.594, 5.779], [5.319, 1.043, 6.355], [2.651, 3.012, 9.136], [5.274, 7.0, 12.436], [2.147, 9.011, 11.26], [9.29, 6.03, 7.46], [9.034, 8.709, 5.751], [0.013, 8.662, 5.102], [8.076, 6.075, 6.379], [2.578, 8.879, 5.442], [1.52, 6.485, 5.352], [8.101, 0.973, 5.854], [6.017, 9.496, 12.308], [4.326, 6.321, 13.585], [8.903, 7.832, 11.131], [4.672, 6.632, 15.175], [3.565, 8.89, 7.871], [4.25, 2.17, 5.959], [3.403, 9.436, 12.161], [8.247, 1.106, 12.357], [6.964, 5.431, 23.192], [0.451, 1.035, 17.511], [4.252, 5.668, 23.292], [4.66, 9.008, 19.682], [0.078, 10.367, 20.116], [5.974, 10.478, 19.65], [2.541, 0.913, 19.882], [4.369, 1.765, 23.331], [8.276, 0.316, 23.334], [7.835, 1.994, 17.984], [2.848, 5.709, 17.794], [9.458, 8.792, 19.613], [7.02, 0.395, 15.619], [7.034, 7.358, 22.505], [1.47, 3.624, 21.722], [5.33, 7.381, 23.724], [0.05, 3.548, 23.311], [10.097, 0.458, 14.641], [5.907, 8.661, 17.26], [2.716, 0.835, 17.995], [8.187, 5.868, 16.516], [0.365, 9.756, 16.227], [8.317, 1.391, 20.93], [8.455, 10.169, 18.527], [9.626, 9.138, 23.127], [3.196, 9.106, 18.239], [4.04, 5.57, 19.48], [5.91, 3.315, 15.698], [9.543, 1.446, 19.224], [8.092, 8.116, 23.898], [8.379, 6.241, 21.36], [9.242, 5.168, 22.885], [5.759, 2.014, 21.898], [9.178, 5.463, 19.658], [2.783, 2.174, 22.249], [4.962, 5.455, 21.477], [0.304, 2.06, 21.126], [2.398, 5.08, 22.728], [3.047, 0.057, 23.491], [8.551, 9.071, 21.416], [6.454, 3.936, 21.743], [10.016, 3.569, 18.895], [3.406, 9.442, 21.203], [2.448, 4.213, 19.96], [10.325, 6.828, 23.371], [4.242, 8.994, 22.961], [6.651, 6.85, 17.678], [6.741, 0.28, 17.652], [4.699, 3.715, 23.806], [5.56, 0.075, 23.451], [8.087, 3.355, 22.79], [2.554, 2.779, 17.451], [4.697, 0.811, 17.265], [1.303, 4.255, 18.072], [2.252, 10.499, 16.01], [9.453, 1.86, 22.668], [5.436, 5.203, 17.787], [0.274, 0.41, 23.278], [2.839, 6.946, 20.274], [9.739, 2.282, 13.273], [6.896, 0.175, 21.825], [10.176, 6.606, 15.964], [1.486, 7.839, 16.165], [2.945, 7.408, 23.187], [1.756, 0.278, 21.758], [0.836, 4.369, 16.127], [1.362, 6.885, 21.98], [5.867, 8.829, 21.558], [7.427, 4.306, 20.065], [0.176, 7.242, 20.181], [0.904, 8.854, 22.094], [0.072, 5.972, 17.995], [0.058, 8.783, 17.936], [1.269, 2.329, 15.572], [1.628, 7.494, 18.51], [3.721, 8.617, 16.055], [5.057, 1.413, 15.208], [8.363, 9.823, 14.101], [9.206, 3.031, 14.936], [1.209, 2.432, 13.364], [5.38, 7.164, 19.379], [8.949, 8.89, 12.31], [3.316, 2.729, 14.987], [1.088, 8.168, 12.142], [3.196, 2.978, 12.82], [7.846, 3.594, 16.498], [8.17, 7.142, 18.929], [0.019, 5.044, 21.257], [4.215, 4.52, 15.989], [4.239, 4.719, 13.522], [0.247, 6.41, 14.088], [9.356, 8.44, 15.495]]}, "structure_after_r2SCAN": {"cell_angstrom": [10.5, 10.5, 29.0], "elements": "O O O Si O O Si Si O O O O O O Si O O Si Si O O O Si O O Si Si Si Si O O O Si Si O O O O O O O O O Si O Si O O O O O O Si Si Si O Si O Si O Si O O Si O Si Si O O O O O O O Hf Hf O O O Hf O O O Hf O Hf Hf O O O O Hf O Hf O O Hf O Hf O Hf O O Hf O Hf O O O O O O Hf O O O O Hf Hf Hf O O O O O Hf O Hf O O O Hf Hf Hf O O Hf O Hf O O O O O O Lu Lu Dy Lu Lu O O O O O O Lu Dy O O Lu O O O", "tags": "01010100010011000111100111110000001010000111001100110011100000001111001121211112211112222111111121111222212212222111221122211112121121122122112111111111111111111111", "positions_angstrom": [[1.491, 1.993, 8.724], [3.041, 3.296, 10.563], [9.067, 2.102, 5.218], [4.981, 10.291, 12.705], [9.126, 8.83, 7.376], [3.119, 6.879, 13.05], [10.117, 4.784, 8.1], [3.852, 3.66, 6.387], [1.049, 8.034, 7.443], [5.262, 8.597, 9.842], [8.272, 7.332, 5.376], [5.706, 0.946, 7.945], [7.433, 2.087, 9.796], [0.382, 10.21, 8.496], [5.2, 6.271, 7.002], [8.322, 10.027, 5.181], [3.523, 3.583, 7.947], [0.767, 0.76, 9.605], [1.559, 6.796, 12.685], [1.333, 5.644, 11.539], [7.518, 7.655, 10.481], [2.605, 4.09, 5.475], [10.39, 8.672, 8.378], [1.78, 10.544, 10.644], [9.321, 6.268, 11.57], [8.389, 1.084, 10.746], [6.179, 8.225, 11.122], [10.325, 5.065, 11.252], [1.323, 4.971, 5.849], [8.034, 4.657, 5.572], [4.728, 7.453, 5.996], [4.507, 6.543, 8.449], [7.152, 0.854, 8.696], [3.943, 8.838, 6.292], [2.77, 8.038, 10.131], [4.949, 4.838, 6.297], [10.274, 4.689, 9.658], [9.481, 3.463, 7.396], [6.614, 1.457, 5.499], [8.233, 0.871, 7.477], [0.058, 4.29, 5.11], [7.802, 10.302, 9.807], [5.198, 9.939, 14.259], [4.007, 7.959, 9.1], [1.112, 4.947, 7.478], [1.286, 8.006, 5.83], [9.995, 1.336, 10.397], [4.984, 1.405, 12.652], [4.82, 10.1, 5.865], [6.773, 6.34, 7.263], [9.899, 3.758, 12.029], [10.057, 8.028, 9.794], [9.26, 3.594, 5.779], [5.319, 1.043, 6.355], [2.636, 3.023, 9.119], [5.54, 7.118, 12.122], [2.355, 9.145, 11.27], [9.29, 6.03, 7.46], [9.034, 8.709, 5.751], [0.013, 8.662, 5.102], [8.076, 6.075, 6.379], [2.578, 8.879, 5.442], [1.52, 6.485, 5.352], [8.101, 0.973, 5.854], [6.256, 9.625, 11.947], [4.644, 6.4, 13.268], [9.022, 7.773, 11.07], [5.02, 6.779, 14.82], [3.565, 8.89, 7.871], [4.25, 2.17, 5.959], [3.621, 9.636, 12.129], [8.44, 1.151, 12.357], [7.693, 5.688, 22.94], [1.057, 1.279, 17.167], [4.981, 5.925, 23.04], [5.327, 9.21, 19.472], [0.709, 10.66, 19.906], [6.639, 10.675, 19.366], [3.206, 1.088, 19.577], [5.097, 2.022, 23.08], [9.005, 0.573, 23.082], [8.431, 2.208, 17.786], [3.562, 5.94, 17.554], [10.171, 9.041, 19.354], [7.62, 0.652, 15.396], [7.762, 7.615, 22.254], [2.198, 3.881, 21.471], [6.059, 7.638, 23.473], [0.778, 3.805, 23.06], [10.541, 0.408, 14.369], [6.669, 8.798, 16.837], [3.365, 1.006, 17.69], [8.885, 5.93, 16.384], [0.988, 9.874, 15.979], [9.012, 1.661, 20.672], [9.154, 10.367, 18.21], [10.355, 9.395, 22.876], [3.95, 9.282, 17.974], [4.808, 5.809, 19.209], [6.486, 3.517, 15.384], [10.227, 1.683, 18.956], [8.821, 8.373, 23.647], [9.108, 6.498, 21.109], [9.971, 5.424, 22.634], [6.488, 2.271, 21.647], [9.861, 5.69, 19.411], [3.511, 2.431, 21.998], [5.691, 5.712, 21.226], [1.034, 2.33, 20.883], [3.126, 5.337, 22.477], [3.775, 0.314, 23.24], [9.28, 9.328, 21.165], [7.183, 4.193, 21.492], [10.726, 3.772, 18.656], [4.116, 9.702, 20.971], [3.194, 4.478, 19.72], [11.054, 7.084, 23.12], [4.97, 9.252, 22.71], [7.38, 7.054, 17.444], [7.401, 0.491, 17.427], [5.428, 3.972, 23.555], [6.289, 0.332, 23.2], [8.816, 3.612, 22.538], [3.161, 2.989, 17.239], [5.335, 1.036, 17.003], [2.035, 4.491, 17.925], [2.883, 10.564, 15.782], [10.182, 2.117, 22.417], [6.122, 5.426, 17.487], [1.003, 0.667, 23.027], [3.634, 7.22, 20.018], [10.162, 2.188, 13.201], [7.625, 0.432, 21.574], [10.848, 6.643, 15.816], [2.072, 7.949, 15.915], [3.674, 7.665, 22.936], [2.484, 0.535, 21.506], [1.529, 4.698, 15.938], [2.09, 7.142, 21.728], [6.595, 9.086, 21.307], [8.102, 4.583, 19.786], [0.924, 7.529, 19.959], [1.632, 9.111, 21.843], [0.784, 6.19, 17.855], [0.941, 9.156, 17.807], [1.729, 2.632, 15.422], [2.358, 7.706, 18.296], [4.331, 8.741, 15.813], [5.653, 1.596, 14.94], [8.785, 9.766, 14.108], [9.936, 3.047, 14.906], [1.629, 2.433, 13.224], [6.138, 7.404, 19.107], [9.049, 8.831, 12.242], [3.841, 2.868, 14.799], [1.284, 8.337, 12.165], [3.601, 3.045, 12.667], [8.393, 3.744, 16.27], [8.917, 7.396, 18.662], [0.737, 5.29, 20.988], [4.766, 4.689, 15.734], [4.684, 4.802, 13.242], [0.601, 6.4, 13.886], [9.926, 8.5, 15.472]]}, "notes_on_the_results": {"known_limit": "Where our DFT code holds a lanthanide's 4f shell in the core, it uses pslibrary's PAW files with an added f projector. That projector was set by agreement with VASP, so a repeat in VASP isn't wholly independent. "}, "run_times": ["melt and quench of 2 cells with the learned potential PET-MAD, 64 runs (164 atoms): 2,667 to 5,602 s each on 4 vCPUs (AMD EPYC, Intel Xeon).", "r²SCAN relaxation in our DFT code, 127 runs (164 atoms): 112 to 2,844 s each on 16 vCPUs (AMD EPYC, Intel Xeon).", "HSE06 single point in our DFT code, 4 runs (164 atoms): 563 to 2,771 s each on 16 vCPUs (AMD EPYC, Intel Xeon)."]}